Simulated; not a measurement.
{"pair": "Au–Pb", "atomic_numbers": [79, 82], "series": ["Short-range repulsion between Au and another atom", "Short-range repulsion between Pb and another atom"], "about": "The energy of two neutral atoms as they're pushed together, over that of the separate atoms in the same method. It sets how an ion scatters and slows in plasma etching, sputtering and implantation. Each value is that of the lowest electronic state found with the nuclei at rest. A real collision can be too fast to stay in that state, and can eject electrons, and in a solid the neighbours change the last few eV.", "method": "All-electron calculations in PySCF, spin-unrestricted, with scalar relativity (spin-free X2C), Gaussian nuclei, density fitting and no spin–orbit coupling. The basis is Dyall's uncontracted all-electron triple-zeta one, to which we added even-tempered diffuse functions, and d and f functions in its gaps. It has no counterpoise correction. Of the functionals, r²SCAN is the main one, and only ωB97M-V has a term for dispersion.", "search": "At each distance r²SCAN searched the spins and the numbers of filled σ, π, δ and φ orbitals, in the like double-zeta basis, with real orbitals and the symmetry C2v. It moved one electron at a time, tried the neighbouring distances' configurations and orbitals, and tried opposite spins on the two atoms. The other methods ranked up to twelve of its configurations within 2 eV of its lowest, in that basis. Its own lowest few and each of theirs were then run in the triple-zeta basis, where each method gives its lowest. They all start from r²SCAN's orbitals, so they can miss a state that it puts higher or lacks, as where Hartree–Fock would part the two spins further, or slide into another of the same symmetry. No solution's stability was tested, so one may be a saddle point, and too high. For each free atom, up to eight within 2 eV were run in every method. A d-block atom was also run from every high-spin filling of its s and d orbitals, and of their hybrids. Under about 100 eV, Hartree–Fock then made a like search of its own for the pair, and gives the lower of its two results. MP2 and CCSD(T) weren't run on that search's states.", "correlated_methods": "CCSD(T) is unrestricted MP2 in the triple-zeta basis, plus the difference between CCSD(T) and MP2 in the double-zeta one, without its highest empty orbitals. For the pair it's the lowest over the configurations that are lowest in r²SCAN, ωB97M-V or MP2. A run with an amplitude over 0.6 has broken down, and isn't counted, for the pair or for an atom. CCSD(T) also needs the same Hartree–Fock determinant in both bases. So under 100 eV it isn't given where a jump in the difference between their MP2 correlation energies suggests otherwise, as at about 0.2% of points. MP2 and CCSD(T) correlate the outer 25 of the 161 electrons, and are given only at distances where a gap still lies between those and the rest. In MP2 tests of four heavy pairs that freeze shallow shells, that raised the repulsion by up to 4% at 20 to 110 eV, and by up to 16% at a few eV.", "formulas": "ZBL, Kr–C and Molière aren't calculations of this pair. They're the general screened Coulomb formulas that simulators of sputtering and implantation use, with the last two on Firsov's screening length, as in SDTrimSP's manual (Mutzke et al., report IPP 2019-02).", "numerical_checks": "A sample of 89 pairs was searched again, about twice as widely. Atoms with open d shells are the hardest to search, and there is one such atom in 39 of those pairs, and two in 14. Of the sample's 1845 distances, the second search was over 0.05 eV lower at 5 (at worst by 0.08 eV, for Mg–La at 2.2 Å, or 4% of its energy of 2.11 eV), and the first at 4 (at worst by 0.12 eV, for Br–Zr at 2 Å, or 7.1% of its energy of -1.67 eV). At 24 test geometries of 12 pairs, a much finer grid, exact integrals on the same density, and dropping fewer nearly dependent functions each moved r²SCAN's repulsion by at most 0.004 eV, and at most 0.7%.", "lab_check": "This sort of pair hasn't been checked against measurements, which we have only for pairs of noble gases. Pairs of noble gases missed our check against 26 curves of 14 pairs, which were fitted to the scattering of fast beams between 1954 and 1974, and mostly come from one review (Leonas, Sov. Phys. Usp. 15, 266 (1973)). At the middles of those curves, from 0.4 to 78 eV, r²SCAN's closest approach is off by a mean 5.4% (the mark was 5%, the signed mean is +3.7% and the worst 13%), CCSD(T)'s by 5.4% and the ZBL formula's by 9.7%. In its changes between pairs, of a mean 0.61 Å, r²SCAN is off by 21% (the mark was a third), with the right sign in 219 of the 222 over 0.1 Å.", "doubts": ["All the methods lack spin–orbit coupling, which is strong in Pb. In rough tests of six pairs with W, Pt, Pb or Bi (smeared r²SCAN without spin, in the double-zeta basis), it raised the repulsion by 8 to 48% at 2 to 5 eV, and moved it by up to 5% near 35 eV, and by at most 0.6% over 200 eV. So the last few eV are probably too low, and the free atom's spin needn't be the real one's."], "free_atoms_in_r²SCAN": {"Au": {"spin": 1, "highest_filled_level_eV": -6.33}, "Pb": {"spin": 2, "highest_filled_level_eV": -4.2}}, "energies_eV": [{"distance_Å": 0.45, "r²SCAN": 8371.4, "LDA": 8349.2, "PBE0": 8365.0, "ωB97M-V": 8369.7, "Hartree–Fock": 8380.9, "MP2": 8373.0, "CCSD(T)": 8374.6, "ZBL": 9702.4, "Kr–C": 7833.5, "Molière": 10109.9}, {"distance_Å": 0.5, "r²SCAN": 5839.2, "LDA": 5821.6, "PBE0": 5834.1, "ωB97M-V": 5837.7, "Hartree–Fock": 5844.8, "ZBL": 6934.5, "Kr–C": 5501.2, "Molière": 7291.4}, {"distance_Å": 0.6, "r²SCAN": 3090.8, "LDA": 3077.5, "PBE0": 3087.4, "ωB97M-V": 3090.1, "Hartree–Fock": 3096.2, "ZBL": 3735.0, "Kr–C": 2862.6, "Molière": 3911.4}, {"distance_Å": 0.7, "r²SCAN": 1757.9, "LDA": 1747.4, "PBE0": 1755.7, "ωB97M-V": 1757.8, "Hartree–Fock": 1764.0, "ZBL": 2121.7, "Kr–C": 1569.6, "Molière": 2160.7}, {"distance_Å": 0.8, "r²SCAN": 1040.7, "LDA": 1032.5, "PBE0": 1039.4, "ωB97M-V": 1041.0, "Hartree–Fock": 1047.0, "ZBL": 1254.7, "Kr–C": 892.4, "Molière": 1218.9}, {"distance_Å": 0.9, "r²SCAN": 637.6, "LDA": 631.2, "PBE0": 636.8, "ωB97M-V": 638.1, "Hartree–Fock": 643.5, "MP2": 639.8, "CCSD(T)": 640.8, "ZBL": 766.7, "Kr–C": 520.5, "Molière": 698.5}, {"distance_Å": 1.0, "r²SCAN": 402.1, "LDA": 396.9, "PBE0": 401.7, "ωB97M-V": 402.7, "Hartree–Fock": 407.7, "MP2": 403.8, "CCSD(T)": 404.8, "ZBL": 481.8, "Kr–C": 309.1, "Molière": 405.3}, {"distance_Å": 1.1, "r²SCAN": 258.3, "LDA": 254.0, "PBE0": 258.2, "ωB97M-V": 259.1, "Hartree–Fock": 263.8, "MP2": 259.5, "CCSD(T)": 260.6, "ZBL": 310.4, "Kr–C": 186.2, "Molière": 237.6}, {"distance_Å": 1.2, "r²SCAN": 168.0, "LDA": 164.4, "PBE0": 168.1, "ωB97M-V": 168.7, "Hartree–Fock": 173.1, "MP2": 168.6, "CCSD(T)": 169.8, "ZBL": 204.5, "Kr–C": 113.3, "Molière": 140.4}, {"distance_Å": 1.3, "r²SCAN": 109.6, "LDA": 106.8, "PBE0": 109.9, "ωB97M-V": 110.6, "Hartree–Fock": 114.0, "MP2": 109.8, "CCSD(T)": 111.0, "ZBL": 137.4, "Kr–C": 69.49, "Molière": 83.57}, {"distance_Å": 1.4, "r²SCAN": 70.83, "LDA": 68.62, "PBE0": 71.15, "ωB97M-V": 71.78, "Hartree–Fock": 74.38, "MP2": 70.78, "CCSD(T)": 71.8, "ZBL": 94.06, "Kr–C": 42.92, "Molière": 50.03}, {"distance_Å": 1.5, "r²SCAN": 45.57, "LDA": 43.45, "PBE0": 45.9, "ωB97M-V": 46.42, "Hartree–Fock": 48.49, "MP2": 45.22, "CCSD(T)": 46.2, "ZBL": 65.42, "Kr–C": 26.65, "Molière": 30.11}, {"distance_Å": 1.6, "r²SCAN": 28.45, "LDA": 26.6, "PBE0": 28.78, "ωB97M-V": 29.23, "Hartree–Fock": 31.5, "MP2": 27.99, "CCSD(T)": 28.88, "ZBL": 46.14, "Kr–C": 16.63, "Molière": 18.2}, {"distance_Å": 1.8, "r²SCAN": 9.76, "LDA": 8.362, "PBE0": 10.16, "ωB97M-V": 10.51, "Hartree–Fock": 12.77, "MP2": 9.364, "CCSD(T)": 10.08, "ZBL": 23.79, "Kr–C": 6.552, "Molière": 6.725}, {"distance_Å": 2.0, "r²SCAN": 1.81, "LDA": 0.693, "PBE0": 2.214, "ωB97M-V": 2.498, "Hartree–Fock": 4.509, "MP2": 1.551, "CCSD(T)": 2.096, "ZBL": 12.72, "Kr–C": 2.614, "Molière": 2.516}, {"distance_Å": 2.2, "r²SCAN": -1.418, "LDA": -2.344, "PBE0": -1.034, "ωB97M-V": -0.801, "Hartree–Fock": 1.005, "MP2": -1.537, "CCSD(T)": -1.152, "ZBL": 6.99, "Kr–C": 1.053, "Molière": 0.951}, {"distance_Å": 2.4, "r²SCAN": -2.563, "LDA": -3.354, "PBE0": -2.213, "ωB97M-V": -2.015, "Hartree–Fock": -0.391, "MP2": -2.566, "CCSD(T)": -2.315, "ZBL": 3.916, "Kr–C": 0.428, "Molière": 0.362}], "closest_approach": {"about": "The turning point of a head-on collision with that energy in the centre-of-mass frame, by interpolating each method's energies.", "values": [{"energy_eV": 1, "distance_Å": {"r²SCAN": 2.036, "LDA": 1.987, "PBE0": 2.055, "ωB97M-V": 2.069, "Hartree–Fock": 2.2, "MP2": 2.025, "CCSD(T)": 2.049, "ZBL": 2.89, "Kr–C": 2.212, "Molière": 2.19}, "formulas'_errors_in_%_of_r²SCAN's_distance": {"ZBL": 41.9, "Kr–C": 8.6, "Molière": 7.6}, "of_the_methods_but_Hartree–Fock": {"spread_in_%_of_r²SCAN's_distance": 4.0, "against_ZBL": "all stop the atoms closer together"}}, {"energy_eV": 3, "distance_Å": {"r²SCAN": 1.956, "LDA": 1.918, "PBE0": 1.97, "ωB97M-V": 1.98, "Hartree–Fock": 2.066, "MP2": 1.946, "CCSD(T)": 1.966, "ZBL": 2.494, "Kr–C": 1.97, "Molière": 1.964}, "formulas'_errors_in_%_of_r²SCAN's_distance": {"ZBL": 27.5, "Kr–C": 0.7, "Molière": 0.4}, "of_the_methods_but_Hartree–Fock": {"spread_in_%_of_r²SCAN's_distance": 3.2, "against_ZBL": "all stop the atoms closer together"}}, {"energy_eV": 10, "distance_Å": {"r²SCAN": 1.796, "LDA": 1.773, "PBE0": 1.803, "ωB97M-V": 1.809, "Hartree–Fock": 1.851, "MP2": 1.789, "CCSD(T)": 1.801, "ZBL": 2.079, "Kr–C": 1.709, "Molière": 1.72}, "formulas'_errors_in_%_of_r²SCAN's_distance": {"ZBL": 15.8, "Kr–C": -4.8, "Molière": -4.2}, "of_the_methods_but_Hartree–Fock": {"spread_in_%_of_r²SCAN's_distance": 2.0, "against_ZBL": "all stop the atoms closer together"}}, {"energy_eV": 30, "distance_Å": {"r²SCAN": 1.589, "LDA": 1.576, "PBE0": 1.591, "ωB97M-V": 1.595, "Hartree–Fock": 1.611, "MP2": 1.586, "CCSD(T)": 1.592, "ZBL": 1.728, "Kr–C": 1.475, "Molière": 1.501}, "formulas'_errors_in_%_of_r²SCAN's_distance": {"ZBL": 8.8, "Kr–C": -7.2, "Molière": -5.6}, "of_the_methods_but_Hartree–Fock": {"spread_in_%_of_r²SCAN's_distance": 1.2, "against_ZBL": "all stop the atoms closer together"}}, {"energy_eV": 100, "distance_Å": {"r²SCAN": 1.321, "LDA": 1.315, "PBE0": 1.322, "ωB97M-V": 1.324, "Hartree–Fock": 1.331, "MP2": 1.322, "CCSD(T)": 1.324, "ZBL": 1.384, "Kr–C": 1.225, "Molière": 1.265}, "formulas'_errors_in_%_of_r²SCAN's_distance": {"ZBL": 4.7, "Kr–C": -7.3, "Molière": -4.2}, "of_the_methods_but_Hartree–Fock": {"spread_in_%_of_r²SCAN's_distance": 0.7, "against_ZBL": "all stop the atoms closer together"}}, {"energy_eV": 300, "distance_Å": {"r²SCAN": 1.066, "LDA": 1.062, "PBE0": 1.066, "ωB97M-V": 1.066, "Hartree–Fock": 1.07, "MP2": 1.067, "CCSD(T)": 1.068, "ZBL": 1.108, "Kr–C": 1.006, "Molière": 1.056}, "formulas'_errors_in_%_of_r²SCAN's_distance": {"ZBL": 4.0, "Kr–C": -5.6, "Molière": -0.9}, "of_the_methods_but_Hartree–Fock": {"spread_in_%_of_r²SCAN's_distance": 0.5, "against_ZBL": "all stop the atoms closer together"}}, {"energy_eV": 1000, "distance_Å": {"r²SCAN": 0.808, "LDA": 0.806, "PBE0": 0.808, "ωB97M-V": 0.808, "Hartree–Fock": 0.809, "ZBL": 0.845, "Kr–C": 0.779, "Molière": 0.835}, "formulas'_errors_in_%_of_r²SCAN's_distance": {"ZBL": 4.6, "Kr–C": -3.5, "Molière": 3.4}, "of_the_methods_but_Hartree–Fock": {"spread_in_%_of_r²SCAN's_distance": 0.2, "against_ZBL": "all stop the atoms closer together"}}, {"energy_eV": 3000, "distance_Å": {"r²SCAN": 0.605, "LDA": 0.604, "PBE0": 0.605, "ωB97M-V": 0.605, "Hartree–Fock": 0.605, "ZBL": 0.638, "Kr–C": 0.593, "Molière": 0.644}, "formulas'_errors_in_%_of_r²SCAN's_distance": {"ZBL": 5.4, "Kr–C": -2.1, "Molière": 6.5}, "of_the_methods_but_Hartree–Fock": {"spread_in_%_of_r²SCAN's_distance": 0.1, "against_ZBL": "all stop the atoms closer together"}}]}, "momentum_transfer_cross_section": {"about": "The classical scattering integral of 1 − cos θ over the impact area, at that energy in the centre-of-mass frame, by our own quadrature. A calculated curve counts only where it's positive, so the pair's attraction is left out. The nuclear stopping is the energy that the moving atom loses to one at rest, integrated over the impact area, and so is that area times half its loss in a head-on collision. It's for the elements' mean masses, and leaves out electronic stopping.", "values": [{"energy_eV": 100, "area_Å²": {"r²SCAN": 6.2, "LDA": 6.14, "PBE0": 6.21, "ωB97M-V": 6.23, "Hartree–Fock": 6.28, "MP2": 6.2, "CCSD(T)": 6.23, "ZBL": 6.85, "Kr–C": 5.26, "Molière": 5.54}, "formulas'_errors_in_%_of_r²SCAN's_area": {"ZBL": 10.4, "Kr–C": -15.3, "Molière": -10.6}, "nuclear_stopping": {"Au on Pb": {"energy_in_the_laboratory_eV": 195, "eV_Å²": {"r²SCAN": 605.0, "ZBL": 667.0}}, "Pb on Au": {"energy_in_the_laboratory_eV": 205, "eV_Å²": {"r²SCAN": 636.0, "ZBL": 702.0}}}}, {"energy_eV": 300, "area_Å²": {"r²SCAN": 4.16, "LDA": 4.13, "PBE0": 4.15, "ωB97M-V": 4.16, "Hartree–Fock": 4.19, "MP2": 4.16, "CCSD(T)": 4.17, "ZBL": 4.45, "Kr–C": 3.62, "Molière": 3.94}, "formulas'_errors_in_%_of_r²SCAN's_area": {"ZBL": 7.1, "Kr–C": -12.9, "Molière": -5.3}, "nuclear_stopping": {"Au on Pb": {"energy_in_the_laboratory_eV": 585, "eV_Å²": {"r²SCAN": 1220.0, "ZBL": 1300.0}}, "Pb on Au": {"energy_in_the_laboratory_eV": 616, "eV_Å²": {"r²SCAN": 1280.0, "ZBL": 1370.0}}}}, {"energy_eV": 1000, "area_Å²": {"r²SCAN": 2.45, "LDA": 2.44, "PBE0": 2.45, "ωB97M-V": 2.45, "Hartree–Fock": 2.46, "ZBL": 2.65, "Kr–C": 2.24, "Molière": 2.53}, "formulas'_errors_in_%_of_r²SCAN's_area": {"ZBL": 8.2, "Kr–C": -8.5, "Molière": 3.5}, "nuclear_stopping": {"Au on Pb": {"energy_in_the_laboratory_eV": 1951, "eV_Å²": {"r²SCAN": 2390.0, "ZBL": 2580.0}}, "Pb on Au": {"energy_in_the_laboratory_eV": 2052, "eV_Å²": {"r²SCAN": 2510.0, "ZBL": 2720.0}}}}, {"energy_eV": 3000, "area_Å²": {"r²SCAN": 1.41, "LDA": 1.41, "PBE0": 1.41, "ωB97M-V": 1.41, "Hartree–Fock": 1.41, "ZBL": 1.55, "Kr–C": 1.34, "Molière": 1.57}, "formulas'_errors_in_%_of_r²SCAN's_area": {"ZBL": 10.2, "Kr–C": -5.2, "Molière": 11.0}, "nuclear_stopping": {"Au on Pb": {"energy_in_the_laboratory_eV": 5852, "eV_Å²": {"r²SCAN": 4130.0, "ZBL": 4540.0}}, "Pb on Au": {"energy_in_the_laboratory_eV": 6156, "eV_Å²": {"r²SCAN": 4340.0, "ZBL": 4780.0}}}}]}, "electronic_states": {"about": "In r²SCAN. The screening is the energy as a share of the bare nuclei's repulsion. The spin is the excess of electrons with one spin over those with the other, or 2S. Where S² is well over S(S + 1), the determinant mixes several spin states, and its spin needn't be the true ground state's. Other methods' spins are given where their lowest configuration's differs. A dipole is positive if the second atom's end is. The next configuration's energy is over the lowest's, and is given only where one that was run lies within 1 eV. It has to differ in its numbers of σ, π, δ or φ electrons, or of doubly filled orbitals.", "values": [{"distance_Å": 0.45, "screening": 0.0404, "electrons": "53 σ, 64 π, 32 δ, 12 φ", "spin": 1, "S²": 0.75, "highest_filled_level_eV": -3.34, "dipole_D": -0.38, "next_configuration_eV": 0.79, "starts_tried": 17}, {"distance_Å": 0.5, "screening": 0.0313, "electrons": "54 σ, 64 π, 32 δ, 11 φ", "spin": 1, "S²": 0.75, "highest_filled_level_eV": -3.77, "dipole_D": 0.77, "starts_tried": 18}, {"distance_Å": 0.6, "screening": 0.0199, "electrons": "54 σ, 65 π, 32 δ, 10 φ", "spin": 3, "S²": 3.76, "highest_filled_level_eV": -2.18, "dipole_D": 1.43, "starts_tried": 24}, {"distance_Å": 0.7, "screening": 0.0132, "electrons": "54 σ, 67 π, 32 δ, 8 φ", "spin": 1, "S²": 0.76, "highest_filled_level_eV": -2.93, "dipole_D": 1.54, "starts_tried": 17}, {"distance_Å": 0.8, "screening": 0.00892, "electrons": "54 σ, 67 π, 32 δ, 8 φ", "spin": 1, "S²": 0.75, "highest_filled_level_eV": -3.64, "dipole_D": 1.62, "starts_tried": 10}, {"distance_Å": 0.9, "screening": 0.00615, "electrons": "54 σ, 67 π, 32 δ, 8 φ", "spin": 1, "S²": 0.75, "highest_filled_level_eV": -4.86, "dipole_D": 1.62, "starts_tried": 6}, {"distance_Å": 1.0, "screening": 0.00431, "electrons": "54 σ, 67 π, 32 δ, 8 φ", "spin": 1, "S²": 0.75, "highest_filled_level_eV": -6.11, "dipole_D": 1.18, "starts_tried": 6}, {"distance_Å": 1.1, "screening": 0.00305, "electrons": "54 σ, 67 π, 32 δ, 8 φ", "spin": 1, "S²": 0.76, "highest_filled_level_eV": -5.78, "dipole_D": 1.11, "starts_tried": 6}, {"distance_Å": 1.2, "screening": 0.00216, "electrons": "54 σ, 67 π, 32 δ, 8 φ", "spin": 1, "S²": 0.76, "highest_filled_level_eV": -5.01, "dipole_D": 0.89, "starts_tried": 11}, {"distance_Å": 1.3, "screening": 0.00153, "electrons": "55 σ, 66 π, 32 δ, 8 φ", "spin": 3, "S²": 3.76, "highest_filled_level_eV": -4.8, "dipole_D": 1.02, "next_configuration_eV": 0.6, "starts_tried": 11}, {"distance_Å": 1.4, "screening": 0.00106, "electrons": "55 σ, 66 π, 32 δ, 8 φ", "spin": 3, "S²": 3.76, "highest_filled_level_eV": -5.14, "dipole_D": 0.92, "starts_tried": 11}, {"distance_Å": 1.5, "screening": 0.000733, "electrons": "55 σ, 66 π, 32 δ, 8 φ", "spin": 3, "S²": 3.76, "highest_filled_level_eV": -4.84, "dipole_D": 0.73, "spin_in_other_methods": {"LDA": 1, "MP2": 1, "CCSD(T)": 1}, "next_configuration_eV": 0.07, "starts_tried": 12}, {"distance_Å": 1.6, "screening": 0.000488, "electrons": "56 σ, 65 π, 32 δ, 8 φ", "spin": 1, "S²": 0.75, "highest_filled_level_eV": -4.44, "dipole_D": 0.43, "spin_in_other_methods": {"Hartree–Fock": 3}, "next_configuration_eV": 0.6, "starts_tried": 10}, {"distance_Å": 1.8, "screening": 0.000188, "electrons": "56 σ, 65 π, 32 δ, 8 φ", "spin": 1, "S²": 0.75, "highest_filled_level_eV": -4.15, "dipole_D": 0.35, "starts_tried": 10}, {"distance_Å": 2.0, "screening": 3.88e-05, "electrons": "56 σ, 65 π, 32 δ, 8 φ", "spin": 1, "S²": 0.75, "highest_filled_level_eV": -4.04, "dipole_D": 0.45, "starts_tried": 10}, {"distance_Å": 2.2, "screening": -3.34e-05, "electrons": "56 σ, 65 π, 32 δ, 8 φ", "spin": 1, "S²": 0.75, "highest_filled_level_eV": -4.04, "dipole_D": 0.72, "starts_tried": 10}, {"distance_Å": 2.4, "screening": -6.59e-05, "electrons": "56 σ, 65 π, 32 δ, 8 φ", "spin": 1, "S²": 0.75, "highest_filled_level_eV": -4.1, "dipole_D": 1.17, "starts_tried": 14}]}, "convergence_with_the_basis": [{"distance_Å": 0.6, "r²SCAN_eV": {"double_zeta": 3138.1, "triple_zeta": 3090.8, "quadruple_zeta": 3080.2}, "triple_over_quadruple_in_%": 0.3}, {"distance_Å": 1.1, "r²SCAN_eV": {"double_zeta": 264.5, "triple_zeta": 258.3, "quadruple_zeta": 256.5}, "triple_over_quadruple_in_%": 0.7}, {"distance_Å": 1.6, "r²SCAN_eV": {"double_zeta": 29.14, "triple_zeta": 28.45, "quadruple_zeta": 28.31}, "triple_over_quadruple_in_%": 0.5}, {"distance_Å": 2.0, "r²SCAN_eV": {"double_zeta": 2.004, "triple_zeta": 1.81, "quadruple_zeta": 1.771}, "triple_over_quadruple_in_%": 2.2}], "against_VASP": {"about": "How close VASP's PAW files can come. These are other runs than those above: r²SCAN without spin and with Fermi smearing of 0.3 eV, for the pair and its atoms, so that both codes treat spin and occupations alike. The values are free energies. VASP had its PBE-made files, a cubic box of 11 Å and the stated cutoff. Its error is against PySCF with all electrons, and includes those of its frozen cores, its overlapping spheres, its cutoff and its box, and that of PySCF's basis. The box's reached 3.5% in tests with Cs, at 3 eV. VASP's error is given as a percentage only where the all-electron repulsion is over 3 eV. A null is a run that didn't converge or finish, as VASP's may not where its spheres overlap far.", "values": [{"distance_Å": 1.2, "all_electrons_eV": 167.8, "VASP_eV": {"Au and Pb at 400 eV": 41.94, "Au and Pb_d at 400 eV": 81.88, "Au_sv_GW and Pb_sv_GW at 900 eV": 174.9}, "error_in_%": {"Au and Pb at 400 eV": -75.0, "Au and Pb_d at 400 eV": -51.2, "Au_sv_GW and Pb_sv_GW at 900 eV": 4.3}}, {"distance_Å": 1.3, "all_electrons_eV": 109.8, "VASP_eV": {"Au and Pb at 400 eV": 30.84, "Au and Pb_d at 400 eV": 58.8, "Au_sv_GW and Pb_sv_GW at 900 eV": 114.6}, "error_in_%": {"Au and Pb at 400 eV": -71.9, "Au and Pb_d at 400 eV": -46.4, "Au_sv_GW and Pb_sv_GW at 900 eV": 4.5}}, {"distance_Å": 1.4, "all_electrons_eV": 71.18, "VASP_eV": {"Au and Pb at 400 eV": 22.9, "Au and Pb_d at 400 eV": 42.89, "Au_sv_GW and Pb_sv_GW at 900 eV": 74.13}, "error_in_%": {"Au and Pb at 400 eV": -67.8, "Au and Pb_d at 400 eV": -39.7, "Au_sv_GW and Pb_sv_GW at 900 eV": 4.1}}, {"distance_Å": 1.5, "all_electrons_eV": 45.39, "VASP_eV": {"Au and Pb at 400 eV": 16.94, "Au and Pb_d at 400 eV": 30.96, "Au_sv_GW and Pb_sv_GW at 900 eV": 47.06}, "error_in_%": {"Au and Pb at 400 eV": -62.7, "Au and Pb_d at 400 eV": -31.8, "Au_sv_GW and Pb_sv_GW at 900 eV": 3.7}}, {"distance_Å": 1.6, "all_electrons_eV": 28.27, "VASP_eV": {"Au and Pb at 400 eV": 12.14, "Au and Pb_d at 400 eV": 21.52, "Au_sv_GW and Pb_sv_GW at 900 eV": 29.1}, "error_in_%": {"Au and Pb at 400 eV": -57.1, "Au and Pb_d at 400 eV": -23.9, "Au_sv_GW and Pb_sv_GW at 900 eV": 2.9}}, {"distance_Å": 1.8, "all_electrons_eV": 9.597, "VASP_eV": {"Au and Pb at 400 eV": 4.924, "Au and Pb_d at 400 eV": 8.529, "Au_sv_GW and Pb_sv_GW at 900 eV": 9.772}, "error_in_%": {"Au and Pb at 400 eV": -48.7, "Au and Pb_d at 400 eV": -11.1, "Au_sv_GW and Pb_sv_GW at 900 eV": 1.8}}, {"distance_Å": 2.0, "all_electrons_eV": 1.656, "VASP_eV": {"Au and Pb at 400 eV": 0.486, "Au and Pb_d at 400 eV": 1.624, "Au_sv_GW and Pb_sv_GW at 900 eV": 1.693}}, {"distance_Å": 2.2, "all_electrons_eV": -1.554, "VASP_eV": {"Au and Pb at 400 eV": -1.808, "Au and Pb_d at 400 eV": -1.521, "Au_sv_GW and Pb_sv_GW at 900 eV": -1.54}}, {"distance_Å": 2.4, "all_electrons_eV": -2.675, "VASP_eV": {"Au and Pb at 400 eV": -2.74, "Au and Pb_d at 400 eV": -2.664, "Au_sv_GW and Pb_sv_GW at 900 eV": -2.664}}]}, "run_times": ["a free atom's levels in PySCF, in r²SCAN and then Hartree–Fock, to choose its frozen core, 2 runs (1 atoms): 9 to 28 s each on 16 vCPUs (AMD EPYC).", "all-electron runs of a free atom in PySCF: a search of its configurations in r²SCAN, and then LDA, PBE0, ωB97M-V, Hartree–Fock, MP2 and CCSD(T), 2 runs (1 atoms): 84 to 216 s each on 16 vCPUs (AMD EPYC).", "all-electron runs of the pair at each distance in PySCF: a search of its configurations in r²SCAN, and then LDA, PBE0, ωB97M-V, Hartree–Fock, MP2 and CCSD(T) (2 atoms): 9,636 s on 32 vCPUs (Intel Xeon).", "a search of the pair's configurations, in all-electron Hartree–Fock in PySCF (2 atoms): 2,823 s on 32 vCPUs (Intel Xeon).", "all-electron runs of a free atom in PySCF, from each high-spin filling of its s and d orbitals: r²SCAN, LDA, PBE0, ωB97M-V, Hartree–Fock, MP2 and CCSD(T) (1 atoms): 109 s on 16 vCPUs (AMD EPYC).", "all-electron r²SCAN single points without spin in PySCF, of the pair and its atoms (2 atoms): 648 s on 16 vCPUs (Intel Xeon)."]}